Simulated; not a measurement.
{"formula": "LaTi0.75Pd0.25O3", "space_group": "Pnma", "property": "random alloy", "of": {"alloy": "LaTi1-xPdxO3", "x": 0.25}, "method": {"name": "r²SCAN+U (U = 1.4 eV on Ti) on a special quasirandom cell of 80 atoms, at 0 K and without the entropy of mixing; the gap is HSE06's without spin–orbit coupling, from that cell's highest filled level to its lowest empty one", "program": "The DFT code, and icet 4.0 for the arrangement", "known_error": "We have no test on such magnets, and in our tests on 44 magnetic insulators of 3d metals HSE06 missed the measured gap by 0.7 eV on average."}, "notes": ["The gap is that of one small arrangement, whose outermost levels may lie on a few atoms, so it can differ in a larger cell.", "In our tests two codes' mixing energies differed by up to 1.3 meV per atom, which here would be 0.03 eV in the interaction parameter.", "HSE06 can hold up the moments of an open d shell, and open a false gap in a compound that is really a metal, or make a real gap far too wide.", "r²SCAN+U can choose the wrong magnetic order for an end member, or give one to a crystal that really has none.", "The cell holds only 4 Pd atoms, so it is a rough stand-in for a random alloy.", "The distances are means over each shared site's 6 nearest atoms in the structure that is given, and leave out any bond that the cell has formed since."], "caution": "Some of these results are doubtful; see the notes after them.", "structure": {"cell": {"a": 5.953, "b": 7.931, "c": 5.567}, "sites": [["La", "4c", 0.0605, 0.25, 0.4835], [{"Ti": 0.75, "Pd": 0.25}, "4a", 0, 0, 0], ["O", "4c", 0.4645, 0.25, 0.5765], ["O", "8d", 0.1949, 0.5445, 0.6965]], "relaxed_in": "r²SCAN+U", "starting_structure": "one between the relaxed LaTiO3 and LaPdO3, both begun in the structure of LaTiO3, which is a measured one from the Crystallography Open Database"}, "values": {"band_gap_eV": 1.58, "mixing_energy_meV_per_atom": -85.2, "interaction_parameter_eV_per_shared_site": -2.272, "formation_energy_eV_per_atom": -3.327, "net_spin_moment_μB_per_atom": null, "mean_sizes_of_spin_moments_in_atomic_spheres_μB": {"Ti": 0.12, "Pd": 0.26}, "density_g_per_cm3": 6.3, "volume_Å3_per_atom": 13.14, "volume_above_vegards_law_percent": 3.4, "mean_lengths_of_the_given_structures_bonds_Å": {"Ti–O": 2.02, "Pd–O": 2.48}}, "ground_state": {"method": "r²SCAN+U", "program": "dft", "energy_above_hull_meV_per_atom": 173}, "notes_on_the_results": {"notes": ["The cell didn't keep the structure that is given, since its atoms moved up to 1.2 Å from their sites, so its values are those of a distorted form.", "Among measured and predicted phases the hull is of La2Ti2O7 (P2_1), La2TiO5 (Pnma) and Pd, and lies 258 meV per atom below the end members in this structure, from which the mixing energy is taken.", "The cell's spins were started in the antiferromagnetic order that was found for LaTiO3, with its ions' orbitals filled as in the end members. No other start was tried, so a lower state may exist, and a real alloy's spins may be disordered. The mixing energy is taken from each end member's own lowest state, which for LaPdO3 has no moments.", "The cell's net moment of 0.02 μB per atom doesn't count as a value, since it depends on how this one arrangement shares the atoms between the two directions of spin.", "A U can give moments to a compound with one d electron that really has none, as it does the metal SrVO₃, and VO₂, whose ions really pair. An end member here has similarly small moments, so the alloy's values may share that doubt.", "The structure is the supercell's average, in LaTiO3's symmetry, and the atoms lie up to 1.24 Å from its sites. A learned potential took the relaxation's first steps, and DFT finished it.", "The formation energy is relative to double hcp La, Ti's fitted energy, fcc Pd (ferromagnetic in r²SCAN, unlike the real metal; the moments lower that metal by about 10 meV per Pd atom) and O₂'s fitted energy."]}, "run_times": {"this_property": ["r²SCAN+U single point, 11 runs (20 atoms): from 8 s (72 k-points, light settings) to 18 s (90 k-points, spin-polarised, light settings) on 4 vCPUs (AMD EPYC), summing to 2.7 min.", "r²SCAN+U single point, 20 runs (spin-polarised): from 9 s (20 atoms, 72 k-points, light settings) to 35 s (20 atoms, 150 k-points) on 16 vCPUs (AMD EPYC), summing to 6.9 min.", "r²SCAN+U search for the lowest filling of the orbitals, 2 runs (20 atoms, 18 k-points, spin-polarised, light settings): 11 to 94 s each on 4 vCPUs (AMD EPYC).", "r²SCAN+U relaxation, 3 runs (20 atoms, spin-polarised): from 22 s (36 k-points, 8 steps) to 52 s (72 k-points, 9 steps) on 16 vCPUs (AMD EPYC), summing to 1.7 min.", "r²SCAN+U single point with band energies, 2 runs (20 atoms, 150 k-points, spin-polarised): 21 s (bands at 43 k-points) and 26 s (bands at 96 k-points) on 16 vCPUs (AMD EPYC).", "The learned potential PET-MAD, first guess at the structure, which DFT may not use (20 atoms): 9 s on 4 vCPUs (AMD EPYC).", "r²SCAN single point, 2 runs (20 atoms): 26 s (96 k-points, light settings) and 51 s (36 k-points, spin-polarised) on 4 vCPUs (Intel Xeon).", "r²SCAN single point, 11 runs (spin-polarised): from 12 s (20 atoms, 96 k-points, light settings) to 87 s (20 atoms, 350 k-points) on 16 vCPUs, summing to 5.3 min.", "r²SCAN relaxation, 3 runs (20 atoms): from 30 s (350 k-points, 5 steps) to 63 s (150 k-points, spin-polarised, 6 steps) on 16 vCPUs (Intel Xeon), summing to 2.4 min.", "r²SCAN single point with band energies (20 atoms, 350 k-points, bands at 148 k-points): 17 s on 16 vCPUs (Intel Xeon).", "The learned potential PET-OMat, relaxations of the shaken end members, with the choice of their supercell (80 atoms): 38 s on 4 vCPUs (AMD EPYC).", "icet and the learned potential PET-OMat, search for a special quasirandom structure, and its relaxation to start DFT from (80 atoms): 99 s on 4 vCPUs (AMD EPYC).", "r²SCAN+U relaxation, unconverged (80 atoms, 60 k-points, spin-polarised, 6 steps): 35 min on 32 vCPUs (Intel Xeon).", "r²SCAN+U relaxation, unconverged (80 atoms, 60 k-points, spin-polarised, 6 steps): 42 min on 16 vCPUs (Intel Xeon).", "r²SCAN+U relaxation (80 atoms, 60 k-points, spin-polarised, 7 steps): 28 min on 16 vCPUs (Intel Xeon).", "r²SCAN+U single point (80 atoms, 5×5×5 k-mesh, spin-polarised): 18 min on 32 vCPUs (Intel Xeon).", "r²SCAN+U single point with band energies, 2 runs (80 atoms, 5×5×5 k-mesh, spin-polarised): 25 min (bands at 52 k-points) and 28 min (bands at 119 k-points) on 32 vCPUs (Intel Xeon).", "HSE06 single point with band energies (80 atoms, 8 k-points, bands at 2 k-points, spin-polarised): 8.9 min on 32 vCPUs (Intel Xeon).", "Together these used 85 vCPU-hours.", "Its runs, timed or not, include those on its pure end members."]}}